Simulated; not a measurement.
{"formula": "AgAlO2", "space_group": "Pna2_1", "property": "orbital make-up of the electronic states", "method": {"name": "r²SCAN, with Löwdin's projections of the states", "program": "our DFT code", "known_error": "In our tests on 61 crystals, our DFT code and VASP agreed within 0.05 eV on a centre and 1 point on a share nine times in ten, but another choice of orbitals often changes a share by 10 to 60% of itself, and typically moves a centre by 0.1 eV, or by 0.3 for an early metal's d and 0.7 for a metal's p."}, "notes": ["Our DFT code projects the states on free atoms' orbitals, made orthogonal by Löwdin's method, and our own script averages over energy, so counts and shares are approximate.", "A shell's centre is the mean energy of the middle 80% of its filled states, over all its element's atoms, and its marks are the means around their 10% and 90% points. Its count includes its share of the bonds, so a formally empty shell has one too.", "What a shell has below the lowest energy that is counted, as in the 2s bands of N, O and F, is left out, so its count can be short.", "Energies are from the valence-band top, and states are counted down to −12 eV. A shell may have gaps between its marks, so its centre is a mean and needn't be a level. Weight in a distant band can pull a mark far out, and the centre too.", "The shares of the highest filled and the lowest empty state are means over any states that are degenerate with them. Those within 0.3 eV can differ, since a flatter band nearby can outweigh that state.", "The remaining notes are on the crystal's structure and ground state.", "A real form can lie above another if it is made at high pressure or temperature. DFT can also misrank two forms, as r²SCAN puts rutile above anatase, and hcp Co above bcc.", "r²SCAN puts Cu's and Ag's filled d levels too high, so such a compound's gap is typically 0.8 to 1.5 eV too narrow, and can close."], "caution": "Some of these results are doubtful; see the notes after them.", "structure": {"cell": {"a": 5.394, "b": 6.969, "c": 5.418}, "sites": [["Ag", "4a", 0.0534, 0.1351, 0], ["Al", "4a", 0.0644, 0.6246, -0.0004], ["O", "4a", 0.0313, 0.5682, 0.3142], ["O", "4a", 0.1216, 0.1735, 0.4353]], "relaxed_in": "r²SCAN", "starting_structure": "a measured one from the Crystallography Open Database"}, "values": {"filled_shells": {"Ag 4d": {"electrons_per_atom": 9.9, "centre_eV": -1.65, "lower_mark_eV": -3.4, "upper_mark_eV": -0.4}, "Al 3p": {"electrons_per_atom": 0.8, "centre_eV": -4.18, "lower_mark_eV": -5.4, "upper_mark_eV": -1.5}, "O 2p": {"electrons_per_atom": 5.2, "centre_eV": -3.23, "lower_mark_eV": -5.4, "upper_mark_eV": -0.6}}, "shares_within_0.3_eV_of_the_valence_band_top_percent": {"Ag 4d": 55, "O 2p": 42, "Al 3p": 1, "the rest": 2}, "shares_within_0.3_eV_of_the_conduction_band_bottom_percent": {"O 2p": 11, "Ag 4d": 3, "Al 3p": 1, "the rest": 85}, "shares_of_the_highest_filled_state_percent": {"O 2p": 52, "Ag 4d": 47, "the rest": 1}, "shares_of_the_lowest_empty_state_percent": {"O 2p": 7, "Ag 4d": 4, "the rest": 89}}, "ground_state": {"method": "r²SCAN", "program": "our DFT code", "energy_above_hull_meV_per_atom": 83, "magnetic_order": "none"}, "notes_on_the_results": {"notes": ["The rest of the states lies in shells that aren't named, such as most elements' outer s, or in no orbital, as between the atoms. At the conduction-band bottom it is so large that the named shells are a poor description. Most metals' empty p shells aren't projected on, so their neighbours' counts and shares take in part of that weight.", "The remaining notes are on the crystal's structure and ground state.", "The crystal lies 83 meV per atom above another structure of this formula, a measured one (COD 1509232) in space group P6_3/mmc."]}, "run_times": {"this_property": ["Our DFT code, r²SCAN single point with density of states (16 atoms, 100 k-points, 880-point k-mesh for the density of states): 18 s on 16 vCPUs (AMD EPYC)."]}}